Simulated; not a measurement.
{"formula": "Sc4Rh2Ag", "space_group": "R-3m", "property": "orbital make-up of the electronic states", "method": {"name": "r²SCAN, with Löwdin's projections of the states", "program": "our DFT code", "known_error": "In our tests on 61 crystals, our DFT code and VASP agreed within 0.05 eV on a centre and 1 point on a share nine times in ten, but another choice of orbitals often changes a share by 10 to 60% of itself, and typically moves a centre by 0.1 eV, or by 0.3 for an early metal's d and 0.7 for a metal's p."}, "notes": ["Our DFT code projects the states on free atoms' orbitals, made orthogonal by Löwdin's method, and our own script averages over energy, so counts and shares are approximate.", "A shell's centre is the mean energy of the middle 80% of its filled states, over all its element's atoms, and its marks are the means around their 10% and 90% points. Its count includes its share of the bonds, so a formally empty shell has one too.", "Energies are from the Fermi level, and states are counted down to −12 eV, or −17 for Sc 3d. A shell may have gaps between its marks, so its centre is a mean and needn't be a level. Weight in a distant band can pull a mark far out, and the centre too.", "Densities of states are of both spins, and are converged to about 5%, except beside narrow peaks and in dips. Those at the Fermi level are averaged over about 0.1 eV, so beside a steep edge they take in its tail.", "The rest of the states lies in shells that aren't named, such as most elements' outer s, or in no orbital, as between the atoms. Most metals' empty p shells aren't projected on, so their neighbours' counts and shares take in part of that weight.", "The d shell of Sc is wide enough to take in part of the neighbours' states, so its weight in the filled states and at the Fermi level can be too high."], "structure": {"cell": {"a": 4.607, "c": 22.152}, "sites": [["Sc", "6c", 0, 0, 0.1302], ["Sc", "6c", 0, 0, 0.3818], ["Rh", "6c", 0, 0, 0.2525], ["Ag", "3a", 0, 0, 0]], "relaxed_in": "r²SCAN", "starting_structure": "a calculated one from the Alexandria database"}, "values": {"filled_shells": {"Sc 3d": {"electrons_per_atom": 1.8, "centre_eV": -1.96, "lower_mark_eV": -4.2, "upper_mark_eV": -0.3}, "Rh 4d": {"electrons_per_atom": 8.5, "centre_eV": -2.79, "lower_mark_eV": -3.5, "upper_mark_eV": -2.2}, "Ag 4d": {"electrons_per_atom": 9.7, "centre_eV": -5.79, "lower_mark_eV": -5.9, "upper_mark_eV": -4.9}}, "states_at_the_fermi_level_per_eV_per_atom": 0.59, "mean_states_per_eV_per_atom_in_ranges_from_the_fermi_level": {"−1.5 to 0 eV": 0.49, "−0.3 to 0 eV": 0.58, "0 to 0.3 eV": 0.64, "0 to 1.5 eV": 1.06}, "shares_at_the_fermi_level_percent": {"Sc 3d": 62, "Rh 4d": 6, "Ag 4d": 1, "the rest": 30}, "states_at_the_fermi_level_per_eV_per_atom_of_its_element": {"Sc 3d": 0.64, "Rh 4d": 0.13, "Ag 4d": 0.056}}, "ground_state": {"method": "r²SCAN", "program": "our DFT code", "energy_above_hull_meV_per_atom": 57, "magnetic_order": "none"}, "notes_on_the_results": {"notes": ["Within 1.5 eV of the Fermi level the density of states, per eV and atom and averaged over about 0.1 eV, is highest (1.62) at +1.30 eV. Within 1.5 eV of the Fermi level it is lowest (0.26) at −0.75 eV."]}, "run_times": {"this_property": ["Our DFT code, r²SCAN single point with density of states (7 atoms, 9×9×9 k-mesh, 17×17×17 k-mesh for the density of states): 24 s on 16 vCPUs (AMD EPYC)."]}}